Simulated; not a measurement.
{"series": "Ions by the loss of H from IrHₙ, in the gas", "what_changes": "the number of H ligands, n", "about": "These values are gathered from the members' own records, and the series may have further members that aren't given here. A pair of members is compared in the methods that have both. The methods disagree on it if two put it in opposite orders, each by more than any stated margin, and it's otherwise too close to tell if one is within that margin. Signs are counted likewise. A percentage is null where the mean size is within the margin. Agreement between methods doesn't show that they're right.", "quantities": [{"quantity": "the threshold at 0 K of dissociative attachment, with the electron on what is lost, in eV", "methods_and_checks": ["A threshold is the least energy that an electron has to bring for the parts at rest, with no barrier or resonance calculated, and a negative one means that the step gives out energy. Single points in PySCF, in a triple-zeta basis with diffuse functions (quadruple zeta for CCSD(T)), on ωB97X-D3(BJ) structures, with a shared spin–orbit shift and, unless the value is vertical, zero-point energy. A member may never have been made. Each ion has the lowest form that any start reached. Other isomers weren't searched for, and may lie lower. Thresholds of attachment aren't checked against measurements."], "members": [{"member": "e⁻ + IrH → Ir + H⁻", "note": "The spin–orbit shift, which is only rough for a transition metal's ions, is 0.21 eV for this value.", "ωB97M-V": 2.27, "PBE0-D3(BJ)": 2.38, "r²SCAN-D4": 2.45, "B2GP-PLYP-D3(BJ)": 2.44, "CCSD(T)": 2.34}, {"member": "e⁻ + IrH2 → IrH + H⁻", "ωB97M-V": 2.26, "PBE0-D3(BJ)": 2.4, "r²SCAN-D4": 2.44, "B2GP-PLYP-D3(BJ)": 2.49, "CCSD(T)": 2.38}, {"member": "e⁻ + IrH3 → IrH2 + H⁻", "ωB97M-V": 2.34, "PBE0-D3(BJ)": 2.49, "r²SCAN-D4": 2.52, "B2GP-PLYP-D3(BJ)": 2.62, "CCSD(T)": 2.5}], "agreement": {"margin": 0.05, "all methods": {"on_each_member's_sign": {"agree": 3, "disagree": 0}, "on_each_pair's_order": {"agree": 2, "disagree": 0, "too_close_to_tell": 1}}, "PBE0-D3(BJ) against ωB97M-V": {"on_each_member's_sign": {"agree": 3, "disagree": 0}, "on_each_pair's_order": {"agree": 2, "disagree": 0, "too_close_to_tell": 1}, "mean_difference": 0.133, "mean_absolute_difference_as_percent_of_the_mean_size": 5.8, "mean_absolute_difference_in_changes_between_members_as_percent_of_their_mean_size": 50.0}, "r²SCAN-D4 against ωB97M-V": {"on_each_member's_sign": {"agree": 3, "disagree": 0}, "on_each_pair's_order": {"agree": 2, "disagree": 0, "too_close_to_tell": 1}, "mean_difference": 0.18, "mean_absolute_difference_as_percent_of_the_mean_size": 7.9, "mean_absolute_difference_in_changes_between_members_as_percent_of_their_mean_size": 0.0}, "B2GP-PLYP-D3(BJ) against ωB97M-V": {"on_each_member's_sign": {"agree": 3, "disagree": 0}, "on_each_pair's_order": {"agree": 2, "disagree": 0, "too_close_to_tell": 1}, "mean_difference": 0.227, "mean_absolute_difference_as_percent_of_the_mean_size": 9.9, "mean_absolute_difference_in_changes_between_members_as_percent_of_their_mean_size": 137.5}, "CCSD(T) against ωB97M-V": {"on_each_member's_sign": {"agree": 3, "disagree": 0}, "on_each_pair's_order": {"agree": 2, "disagree": 0, "too_close_to_tell": 1}, "mean_difference": 0.117, "mean_absolute_difference_as_percent_of_the_mean_size": 5.1, "mean_absolute_difference_in_changes_between_members_as_percent_of_their_mean_size": 112.5}}}, {"quantity": "the threshold at 0 K of dissociative ionisation, in eV", "methods_and_checks": ["A threshold is the least energy that an electron has to bring for the parts at rest, with no barrier or resonance calculated, and a negative one means that the step gives out energy. Single points in PySCF, in a triple-zeta basis with diffuse functions (quadruple zeta for CCSD(T)), on ωB97X-D3(BJ) structures, with a shared spin–orbit shift and, unless the value is vertical, zero-point energy. A member may never have been made. Each ion has the lowest form that any start reached. Other isomers weren't searched for, and may lie lower. The check that follows covers only the members that are marked as within it. On 16 measured thresholds of dissociative ionisation (of halomethanes, three hydrides and three carbonyls), ωB97M-V is off by a mean of 0.25 eV (2.1%), which passes the limit of 3% that was set beforehand, as do its trends."], "members": [{"member": "e⁻ + IrH → Ir⁺ + H + 2 e⁻", "note": "The methods disagree on the spin of Ir⁺: the triplet is lower in ωB97M-V, by up to 0.13 eV. The relaxed Ir⁺ is taken as the quintet in every method. The spin–orbit shift, which is only rough for a transition metal's ions, is 0.15 eV for this value.", "ωB97M-V": 11.89, "PBE0-D3(BJ)": 11.82, "r²SCAN-D4": 11.97, "B2GP-PLYP-D3(BJ)": 11.76, "CCSD(T)": 11.73}, {"member": "e⁻ + IrH2 → IrH⁺ + H + 2 e⁻", "ωB97M-V": 11.83, "PBE0-D3(BJ)": 11.8, "r²SCAN-D4": 11.95, "B2GP-PLYP-D3(BJ)": 11.82, "CCSD(T)": 11.84}, {"member": "e⁻ + IrH3 → IrH2⁺ + H + 2 e⁻", "ωB97M-V": 11.84, "PBE0-D3(BJ)": 11.84, "r²SCAN-D4": 12.0, "B2GP-PLYP-D3(BJ)": 11.93, "CCSD(T)": 12.0}], "agreement": {"margin": 0.05, "all methods": {"on_each_member's_sign": {"agree": 3, "disagree": 0}, "on_each_pair's_order": {"agree": 0, "disagree": 1, "too_close_to_tell": 2}}, "PBE0-D3(BJ) against ωB97M-V": {"on_each_member's_sign": {"agree": 3, "disagree": 0}, "on_each_pair's_order": {"agree": 0, "disagree": 0, "too_close_to_tell": 3}, "mean_difference": -0.0333, "mean_absolute_difference_as_percent_of_the_mean_size": 0.3, "mean_absolute_difference_in_changes_between_members_as_percent_of_their_mean_size": null}, "r²SCAN-D4 against ωB97M-V": {"on_each_member's_sign": {"agree": 3, "disagree": 0}, "on_each_pair's_order": {"agree": 0, "disagree": 0, "too_close_to_tell": 3}, "mean_difference": 0.12, "mean_absolute_difference_as_percent_of_the_mean_size": 1.0, "mean_absolute_difference_in_changes_between_members_as_percent_of_their_mean_size": null}, "B2GP-PLYP-D3(BJ) against ωB97M-V": {"on_each_member's_sign": {"agree": 3, "disagree": 0}, "on_each_pair's_order": {"agree": 0, "disagree": 1, "too_close_to_tell": 2}, "mean_difference": -0.0167, "mean_absolute_difference_as_percent_of_the_mean_size": 0.6, "mean_absolute_difference_in_changes_between_members_as_percent_of_their_mean_size": null}, "CCSD(T) against ωB97M-V": {"on_each_member's_sign": {"agree": 3, "disagree": 0}, "on_each_pair's_order": {"agree": 0, "disagree": 1, "too_close_to_tell": 2}, "mean_difference": 0.00333, "mean_absolute_difference_as_percent_of_the_mean_size": 0.9, "mean_absolute_difference_in_changes_between_members_as_percent_of_their_mean_size": null}}}, {"quantity": "the threshold at 0 K of dissociative attachment, with the electron on what remains, in eV", "methods_and_checks": ["A threshold is the least energy that an electron has to bring for the parts at rest, with no barrier or resonance calculated, and a negative one means that the step gives out energy. Single points in PySCF, in a triple-zeta basis with diffuse functions (quadruple zeta for CCSD(T)), on ωB97X-D3(BJ) structures, with a shared spin–orbit shift and, unless the value is vertical, zero-point energy. A member may never have been made. Each ion has the lowest form that any start reached. Other isomers weren't searched for, and may lie lower. Thresholds of attachment aren't checked against measurements."], "members": [{"member": "e⁻ + IrH → Ir⁻ + H", "ωB97M-V": 1.63, "PBE0-D3(BJ)": 1.55, "r²SCAN-D4": 1.54, "B2GP-PLYP-D3(BJ)": 1.45, "CCSD(T)": 1.4}, {"member": "e⁻ + IrH2 → IrH⁻ + H", "note": "In the reference determinant of B2GP-PLYP-D3(BJ), IrH⁻ is a mixture of spins (⟨S²⟩ is 1.06, against 0.75 for a pure doublet), which makes B2GP-PLYP-D3(BJ) less sure.", "ωB97M-V": 1.89, "PBE0-D3(BJ)": 1.8, "r²SCAN-D4": 1.82, "B2GP-PLYP-D3(BJ)": 1.82, "CCSD(T)": 1.68}, {"member": "e⁻ + IrH3 → IrH2⁻ + H", "note": "The methods disagree on the spin of IrH2⁻: the triplet is lower in ωB97M-V, by up to 0.03 eV. The relaxed IrH2⁻ is taken as the singlet in every method.", "ωB97M-V": 2.37, "PBE0-D3(BJ)": 2.25, "r²SCAN-D4": 2.29, "B2GP-PLYP-D3(BJ)": 2.11, "CCSD(T)": 2.15}], "agreement": {"margin": 0.05, "all methods": {"on_each_member's_sign": {"agree": 3, "disagree": 0}, "on_each_pair's_order": {"agree": 3, "disagree": 0}}, "PBE0-D3(BJ) against ωB97M-V": {"on_each_member's_sign": {"agree": 3, "disagree": 0}, "on_each_pair's_order": {"agree": 3, "disagree": 0}, "mean_difference": -0.0967, "mean_absolute_difference_as_percent_of_the_mean_size": 4.9, "mean_absolute_difference_in_changes_between_members_as_percent_of_their_mean_size": 5.4}, "r²SCAN-D4 against ωB97M-V": {"on_each_member's_sign": {"agree": 3, "disagree": 0}, "on_each_pair's_order": {"agree": 3, "disagree": 0}, "mean_difference": -0.08, "mean_absolute_difference_as_percent_of_the_mean_size": 4.1, "mean_absolute_difference_in_changes_between_members_as_percent_of_their_mean_size": 2.7}, "B2GP-PLYP-D3(BJ) against ωB97M-V": {"on_each_member's_sign": {"agree": 3, "disagree": 0}, "on_each_pair's_order": {"agree": 3, "disagree": 0}, "mean_difference": -0.17, "mean_absolute_difference_as_percent_of_the_mean_size": 8.7, "mean_absolute_difference_in_changes_between_members_as_percent_of_their_mean_size": 25.7}, "CCSD(T) against ωB97M-V": {"on_each_member's_sign": {"agree": 3, "disagree": 0}, "on_each_pair's_order": {"agree": 3, "disagree": 0}, "mean_difference": -0.22, "mean_absolute_difference_as_percent_of_the_mean_size": 11.2, "mean_absolute_difference_in_changes_between_members_as_percent_of_their_mean_size": 2.7}}}]}